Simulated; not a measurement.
{"step": "Al(CH3)2* → Al(CH3)* + CH3*", "face": "Ru(10-15)", "about": "Part of a network of reactions for the thermal atomic layer deposition of Ru on itself. The slab was cut from the crystal at rev-vdW-DF2's lattice (a = 2.711, c = 4.276 Å), and is 7.2 Å thick, with its lowest 50% of atoms held. It has narrow (0001) terraces, between steps of both close-packed sorts. In rev-vdW-DF2's tests of this slab with Cl, CO and an adatom, a finer k-mesh than the energies' moved an energy of adsorption by up to 0.01 eV (0.6%), a wider cell (where the site was the same) by 0.01 eV (0.6%), and more held layers by 0.13 eV (7.0%), where the percentages are of those energies' mean size.", "method": "Plane-wave PAW DFT in our DFT code. rev-vdW-DF2 made the structures and vibrations, from starts that learned potentials proposed, and r²SCAN+rVV10, optB88-vdW and RPBE are single points on those structures. optB88-vdW is close kin to rev-vdW-DF2, so their agreement shows little, and RPBE has no dispersion, so it binds large fragments too weakly. A star marks what is adsorbed. Each fragment is alone in its cell on a clean face, where a film that grows is crowded and rough. Energies are electronic, with no zero-point energy unless they say so. The slab is Ru80, with its lowest 40 atoms held, in a cell of 1.35 nm² by 22.5 Å, with a dipole correction. Its k-mesh is 2×2 shifted for structures and 3×3 for energies, which are extrapolated from a Gaussian smearing of 0.2 eV. Each energy had a search for lower electronic states. rev-vdW-DF2's also tested for a magnet, and the other methods have spin only where it found one. Wavenumbers are with the slab held still, so by the reduced mass the stretch of a bond to one of its atoms is too low, by up to about half where that atom is much the lighter. Reactants and products are each at their lowest found, and apart, from runs that aren't among those timed here. Atoms count as bonded within 1.22 times the sum of their covalent radii plus 0.1 Å, and hollows of different stacking aren't told apart.", "search": "The learned potential PET-MAD began 18 scans and 40 guesses with the bonds half made, and refined the lowest, which it also tried at 24 other places. Another learned potential climbed from 32 copies of the lowest tops. DFT tried 3 of the lowest paths, and a lower one may exist. Moves between sites and conformers are taken to be faster than the step. One calculator jumped between all these structures, which is the likely cause of any warning on its trajectory's energy.", "known_errors": ["Against 15 barriers of small molecules on Ru, Rh, Ir and NiAl, derived from measurements (three are those of functionals that match molecular beams, one of them RPBE), the mean absolute error was 0.41 eV (46% of the mean size) in rev-vdW-DF2, 0.50 (55%) in r²SCAN+rVV10, 0.35 (39%) in optB88-vdW and 0.16 (18%) in RPBE. On average rev-vdW-DF2 put the 7 from the gas 0.56 eV (77%) too low, the 5 splittings on the surface 0.29 eV (31%) too low and the 3 recombinations 0.28 eV (22%) too high. In rev-vdW-DF2, 29 differences between them of over 0.2 eV (0.87 on average) were 58% off, and 86% had the right sign. So rev-vdW-DF2 missed our pass mark (0.2 eV and 25%, with differences under 50% off and 85% right in sign). RPBE met it. Trends between faces are barely tested. No measured case had a halogen, a precursor or a large ligand, or was on Mo or a silicide.", "In all 26 whole reactions that were checked against tabulated enthalpies (of metal halides, carbonyls and RuO₄), all four methods put the way from the gaseous precursor to the film too far uphill, by a mean 1.6 to 1.9 eV a molecule (47% to 57% of the mean size). Their spread doesn't show this error, and how it's shared among the steps is unknown.", "A random 162 steps were searched again on PET-MAD alone, about three times as hard and from another seed. In rev-vdW-DF2 its top was over 0.1 eV lower (about 14% of a typical barrier) in 24, and that much higher in 11. Only 10 of the lower ones were converged saddles that lead to the products, and those were at most 0.5 eV lower.", "As a test of the program alone, VASP made r²SCAN+rVV10 single points on the same structures for 1099 steps of smaller fragments without spin. Its barriers differed from our DFT code's by a mean 0.004 eV (0.6% of their mean size), and by at most 0.03."], "outcome": "The top is a saddle that was converged on DFT's forces, with a negative curvature along its mode. DFT relaxations from its two sides gave the structures before and after it. Those could stop at 0.05 eV/Å, so either may be a shelf and no true minimum.", "top_above_the_reactants_eV": {"rev-vdW-DF2": 0.02, "r²SCAN+rVV10": 0.04, "optB88-vdW": 0.02, "RPBE": 0.02, "range": "0.02 eV, of values near zero (0.02 eV without RPBE)"}, "reaction_energy_eV": {"rev-vdW-DF2": -0.45, "r²SCAN+rVV10": -0.41, "optB88-vdW": -0.49, "RPBE": -0.67, "range": "0.26 eV, 51% of their mean size (0.08 eV without RPBE)", "signs": "agree"}, "rates": {"about": "By transition-state theory, at kT/h over the highest in free energy of the top and the two sides, with no tunnelling, diffusion or count of equivalent paths. Where two fragments meet, a constant is per site, and is to be multiplied by both coverages. The adsorbate's atoms vibrate harmonically on a rigid slab, with imaginary modes and those under 50 cm⁻¹ raised to that, which understates the entropy of what is loosely bound.", "°C": [200, 300, 400], "forward": {"rev-vdW-DF2_zero_point_change_to_the_top_eV": -0.02, "rev-vdW-DF2_prefactor_over_the_top_at_300_°C_per_s": "4.5e+12", "log10_rate_constant_per_s": {"rev-vdW-DF2": [12.6, 12.6, 12.7], "r²SCAN+rVV10": [12.4, 12.5, 12.5], "optB88-vdW": [12.6, 12.7, 12.7], "RPBE": [12.7, 12.7, 12.7], "range": [0.3, 0.2, 0.2], "range_without_RPBE": [0.2, 0.2, 0.2]}}, "backward": {"rev-vdW-DF2_zero_point_change_to_the_top_eV": -0.01, "rev-vdW-DF2_prefactor_over_the_top_at_300_°C_per_s": "2.8e+11", "log10_rate_constant_per_s": {"rev-vdW-DF2": [6.6, 7.4, 8.0], "r²SCAN+rVV10": [6.8, 7.6, 8.2], "optB88-vdW": [6.2, 7.1, 7.7], "RPBE": [4.3, 5.5, 6.4], "range": [2.5, 2.1, 1.8], "range_without_RPBE": [0.6, 0.5, 0.5]}}}, "in_rev-vdW-DF2": {"apart": {"Al(CH3)2*": "Al to 5 Ru; C to 1 Ru (×2)", "Al(CH3)*": "Al to 5 Ru", "CH3*": "C to 2 Ru; H to 1 Ru"}, "along_the_path": {"before": {"eV_against_the_top_on_the_structures_mesh": -0.02, "parting_Al1–C6_Å": 2.29, "bonded": "Al to 5 Ru; C to 1 Ru (×2)"}, "top": {"eV_against_the_top_on_the_structures_mesh": 0.0, "parting_Al1–C6_Å": 2.61, "bonded": "Al to 5 Ru; C to 1 Ru (×2)"}, "after": {"eV_against_the_top_on_the_structures_mesh": -0.28, "parting_Al1–C6_Å": 3.55, "bonded": "Al to 5 Ru; C to 1 Ru; C to 2 Ru; H to 1 Ru"}}, "at_the_top": {"bonds_to_the_slab_Å": {"Al1–Ru(s)": [2.52, 2.53, 2.57, 2.62, 2.69], "C2–Ru(s)": [2.22], "C6–Ru(s)": [2.14]}, "own_bonds_Å": {"Al1–C2": 2.23, "C2–H3": 1.1, "C2–H4": 1.1, "C2–H5": 1.12, "C6–H7": 1.11, "C6–H8": 1.12, "C6–H9": 1.1}, "bader_charge_e": 0.81, "bader_charges_e": {"Al1": 1.66, "C2": -0.52, "H3": 0.04, "H4": 0.04, "H5": -0.05, "C6": -0.33, "H7": -0.06, "H8": -0.01, "H9": 0.03}, "work_function_eV": {"clean": 4.87, "with_it": 4.45}, "d_band_centre_of_the_bonded_atoms_when_clean_eV": -1.45, "largest_move_of_a_slab_atom_Å": 0.1, "wavenumbers_cm-1": "109i 109 133 169 179 194 233 240 281 415 425 532 568 611 621 1176 1189 1330 1339 1361 1387 2736 2759 2800 2934 2968 3011", "structure_Å": "Al1 0.00 0.00 0.54; C2 0.88 1.53 1.90; H3 0.41 2.52 1.99; H4 1.81 1.47 2.50; H5 0.18 0.85 2.45; C6 1.46 -1.75 1.81; H7 0.44 -1.53 2.20; H8 1.47 -2.86 1.85; H9 2.18 -1.35 2.54; Ru(s) -0.32 1.38 -1.55; Ru(s) -0.02 -1.41 -1.55; Ru(s) -2.39 -0.25 -0.68; Ru(s) 1.93 1.59 -0.05; Ru(s) 2.26 -1.16 -0.08"}}, "run_times": ["a search for a fragment's poses with the learned potential PET-MAD (89 atoms): 279 s on 16 vCPUs (AMD EPYC).", "a search for a step's saddles with the learned potential PET-MAD (89 atoms): 1,005 s on 16 vCPUs (AMD EPYC).", "rev-vdW-DF2 search for a saddle and its ends in our DFT code, with the learned potential PET-MAD choosing the steps, 2 runs (89 atoms): 737 to 1,466 s each on 16 vCPUs (AMD EPYC).", "rev-vdW-DF2 relaxation of a slab in our DFT code (80 atoms): 45 s on 16 vCPUs (AMD EPYC).", "rev-vdW-DF2 single point on a slab in our DFT code, with a search for lower electronic states, 3 runs (80 to 89 atoms): 29 to 808 s each on 16 vCPUs (AMD EPYC, Intel Xeon).", "r²SCAN+rVV10 single point on a slab in our DFT code, with a search for lower electronic states, 2 runs (80 to 89 atoms): 156 to 323 s each on 16 vCPUs (AMD EPYC, Intel Xeon).", "optB88-vdW single point on a slab in our DFT code, with a search for lower electronic states, 2 runs (80 to 89 atoms): 54 to 76 s each on 16 vCPUs (AMD EPYC).", "RPBE single point on a slab in our DFT code, with a search for lower electronic states, 2 runs (80 to 89 atoms): 37 to 58 s each on 16 vCPUs (AMD EPYC).", "searches for saddles and their ends with a learned potential, and not DFT (89 atoms): 41 s on one shared H100.", "rev-vdW-DF2 force constants of an adsorbate by finite differences in our DFT code, 2 runs (89 atoms): 1,174 to 2,533 s each on 16 vCPUs (Intel Xeon)."]}